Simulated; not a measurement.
{"reaction": "SnCl4 + H2S → SnCl3(SH) + HCl", "what": "Exchange of Cl in tin tetrachloride with H2S, in the gas", "ligands": {"SH": "sulfanyl"}, "about": "Each species is calculated as one uncharged molecule in vacuum, in its lowest form found, whatever its form in a real solid, liquid or vapour. Molecules are chosen to fill series, and some have never been made.", "series": ["Exchange of Cl in MCl4 with H2S, in the gas", "Exchange of X in SnX4 with H2S, in the gas", "Exchange of Cl in SnCl4 with a co-reactant, in the gas"], "method": {"program": "The DFT code, in Gaussian basis sets, with all electrons and scalar relativity (X2C).", "structures": "Shapes, conformers and spins were searched with the learned potential OrbMol-v2. The lowest few of each spin were then relaxed in PBE0-D3(BJ), which also gave the harmonic vibrations. That used x2c-TZVPPall on C and H, and the energies' basis on other atoms.", "energies": "Single points on those structures, each with a search for lower electronic states, in x2c-TZVPPall (quadruple zeta from K on) with added diffuse functions, and with no counterpoise correction. Open shells are unrestricted, and so is a singlet where that lowers it. Each species has the spin that is lowest in ωB97M-V, which is the main method. ωB97M(2) is a double hybrid.", "CCSD(T)": "On restricted Hartree–Fock orbitals, in x2c-TZVPPall, plus MP2's change on going to x2c-QZVPPall with added diffuse functions. Hf to Hg instead have cc-pwCVTZ-PP and cc-pwCVQZ-PP, with core potentials. The valence is correlated, with any shells just under it, and the rest is frozen. It isn't extrapolated to a complete basis.", "thermal_terms": "An ideal gas at 1 bar, of rigid rotors with PBE0-D3(BJ)'s unscaled harmonic vibrations. The entropy of modes under about 100 cm⁻¹ is damped by Grimme's formula. Only one conformer counts, so entropies and free energies of floppy molecules are rough. All the methods share these terms, and the spin–orbit shift.", "charges_and_bond_orders": "Intrinsic charges and spin populations come from the DFT code's own form of intrinsic atomic orbitals, and bond orders are Wiberg–Mayer indices in similar orbitals.", "spin_orbit_coupling": "Its shift is that of self-consistent two-component PBE0, in a triple-zeta basis with spin–orbit core potentials on heavy atoms. A light degenerate radical has its first-order lowering instead, and a free F, Cl or Br atom has its hydride's shift plus that lowering (an atom's from the DFT code's built-in PBE atom)."}, "check_against_measurements": "This reaction counts as unchecked, as the check had too few cases like it. On 30 measured exchange enthalpies (nearly all the mean, per ligand, of replacing all of a centre's halides, methyls or hydrides with HF or water), ωB97M-V is off by a mean of 5 kJ/mol (11%), and passes the marks that were set beforehand.", "check_of_the_search": "Of 139 random reactions that were searched again, with 2.5 times the effort and other random starts, 0 of 263 species and 2 of 32 saddles came out over 4 kJ/mol lower. The largest fall in a barrier was 41 kJ/mol (13%). The reaction enthalpies moved by a mean of 0.1 kJ/mol (0.04%). That leaves out 1 whose repeat hadn't ended.", "products_less_reactants": {"enthalpy_at_298_K_kJ_per_mol": {"ωB97M-V": 17.8, "PBE0-D3(BJ)": 14.0, "r²SCAN-D4": 17.4, "ωB97M(2)": 16.8, "CCSD(T)": 15.4}, "agreement": "The 5 values agree on its sign. They span 4 kJ/mol, or 22% of ωB97M-V's.", "its_parts_kJ_per_mol": {"ωB97M-V electronic energy": 18.0, "spin–orbit shift": -0.1, "PBE0-D3(BJ) zero-point energy": -1.3, "heating to 298 K": 1.2}, "PBE0-D3(BJ)_entropy_at_298_K_J_per_mol_K": 18, "ωB97M-V_Gibbs_energy_at_1_bar_kJ_per_mol": {"298 K": 13, "500 K": 9, "700 K": 6}, "D3(BJ)_dispersion's_part_of_PBE0's_value_kJ_per_mol": -1.9}, "barrier": {"path": "One step, in the reactant's spin, in which one molecule of the co-reactant binds to the centre, and passes a hydrogen to the leaving ligand's donor atom. No other mechanism was searched, and one may be faster. Any complex of the two reactants isn't calculated here. Where a Lewis acid meets a base such as NH3 or H2O, the barrier from their complex can be higher by 100 kJ/mol or more.", "search": "It's the lowest found in 16 tries with the learned potential OrbMol-v2, refined in PBE0-D3(BJ). It was followed downhill to both sides in PBE0-D3(BJ) too.", "check_against_measurements": "This kind of step is unchecked, as the check had no such case. A check on 9 measured activation energies (of β-hydride elimination from alkyls of B, Al and Ga, and of the decay of SiH4, Si2H6 and GeH4) missed its marks, as only 5 gave a saddle in PBE0. With ωB97M-V added for such saddles, 9 of the same cases give one, and ωB97M-V is off by a mean of 10 kJ/mol (6.3%), and most on Si2H6, whose saddle lies under its products. Its changes between like molecules are 83% off, and too few are clear for a verdict.", "from_the_separate_reactants_to_the_saddle_without_tunnelling": {"enthalpy_at_298_K_kJ_per_mol": {"ωB97M-V": 77.8, "PBE0-D3(BJ)": 54.5, "r²SCAN-D4": 49.9, "ωB97M(2)": 81.5, "CCSD(T)": 81.6}, "agreement": "The 5 values agree on its sign. They span 32 kJ/mol, or 41% of ωB97M-V's.", "its_parts_kJ_per_mol": {"ωB97M-V electronic energy": 82.8, "spin–orbit shift": 0.1, "PBE0-D3(BJ) zero-point energy": -1.4, "heating to 298 K": -3.7}, "PBE0-D3(BJ)_entropy_at_298_K_J_per_mol_K": -137, "ωB97M-V_Gibbs_energy_at_1_bar_kJ_per_mol": {"298 K": 119, "500 K": 147, "700 K": 174}, "D3(BJ)_dispersion's_part_of_PBE0's_value_kJ_per_mol": -13.7}, "saddle_in_PBE0-D3(BJ)": {"imaginary_wavenumber_cm⁻¹": 547, "breaking": [{"bond": "S–H", "length_Å": 1.572, "order": 0.56}, {"bond": "Sn–Cl", "length_Å": 2.66, "order": 0.37}], "forming": [{"bond": "Cl–H", "length_Å": 1.625, "order": 0.4}, {"bond": "Sn–S", "length_Å": 2.54, "order": 0.62}], "moving_hydrogen's_intrinsic_charge_e": 0.18, "centre's_intrinsic_charge_e": 1.22, "atoms_Å": "Sn 0.000 0.000 0.000; Cl -1.119 0.485 -1.953; Cl 1.770 -1.236 -0.901; Cl -1.502 1.848 1.187; Cl -0.832 -1.538 1.490; S 1.553 1.786 0.923; H 0.078 2.224 1.246; H 1.574 2.417 -0.266"}}, "rates": {"method": "Transition-state theory for this one path, with no tunnelling or recrossing, for a free precursor molecule in 100 Pa of the co-reactant. It's capped where the step or its reverse would outrun the collisions of hard spheres 5 Å across. Where the two bind by over about 90 kJ/mol, most of the precursor can be held as their complex, and reacts more slowly than this. It's the forward rate alone, in the high-pressure limit, so a small molecule at a reactor's pressure can be far slower, and a surface far faster. The rates aren't checked against measurements, and an error of 10 kJ/mol changes one 8-fold at 300 °C. The methods share their entropies, whose error can be tenfold too, and isn't in the spread.", "200 °C": {"log10_of_the_rate_per_s": {"ωB97M-V": -5.8, "PBE0-D3(BJ)": -3.2, "r²SCAN-D4": -2.7, "ωB97M(2)": -6.2, "CCSD(T)": -6.2}, "spread_across_methods_in_powers_of_ten": 3.5, "in_ωB97M-V": {"set_by": "the saddle", "ΔH_kJ_per_mol": 79, "log10_of_the_prefactor_of_exp(−ΔH/RT)_per_s": 2.9}}, "300 °C": {"log10_of_the_rate_per_s": {"ωB97M-V": -4.2, "PBE0-D3(BJ)": -2.1, "r²SCAN-D4": -1.7, "ωB97M(2)": -4.6, "CCSD(T)": -4.6}, "spread_across_methods_in_powers_of_ten": 2.9, "in_ωB97M-V": {"set_by": "the saddle", "ΔH_kJ_per_mol": 80, "log10_of_the_prefactor_of_exp(−ΔH/RT)_per_s": 3.0}}, "400 °C": {"log10_of_the_rate_per_s": {"ωB97M-V": -3.1, "PBE0-D3(BJ)": -1.3, "r²SCAN-D4": -0.9, "ωB97M(2)": -3.4, "CCSD(T)": -3.4}, "spread_across_methods_in_powers_of_ten": 2.5, "in_ωB97M-V": {"set_by": "the saddle", "ΔH_kJ_per_mol": 81, "log10_of_the_prefactor_of_exp(−ΔH/RT)_per_s": 3.2}}}, "species": [{"species": "SnCl4", "name": "tin tetrachloride", "formula": "Cl4Sn", "spin": "singlet", "starts_relaxed": {"by the learned potential": 16, "by DFT, until clearly higher": 3}, "in_PBE0-D3(BJ)": {"bonds_to_the_centre": [{"ligand": "Cl", "count": 4, "distances_Å": {"Sn–Cl": 2.289}, "bond_order": 0.85, "relaxed_force_constant_N_per_m": 251, "ligand's_intrinsic_charge_e": -0.33}], "angles_degrees": {"Cl–Sn–Cl": [109, 110]}, "centre's_charge_e": {"intrinsic": 1.31, "Bader": 2.07}, "dipole_moment_D": 0.0, "highest_filled_level_eV": -9.78, "orbital_gap_eV": 6.59, "zero_point_energy_kJ_per_mol": 12.7, "entropy_at_298_K_J_per_mol_K": 364, "strongest_harmonic_infrared_bands_[cm⁻¹,km/mol]": [[123, 30], [403, 194]], "atoms_Å": "Sn 0.000 0.000 0.000; Cl -1.517 -1.010 -1.386; Cl 2.059 0.006 -1.000; Cl -0.657 2.154 0.410; Cl 0.115 -1.151 1.976"}}, {"species": "H2S", "name": "hydrogen sulfide", "formula": "H2S", "smiles": "S", "spin": "singlet"}, {"species": "SnCl3(SH)", "name": "trichloro(sulfanyl)tin", "formula": "HCl3SSn", "spin": "singlet", "starts_relaxed": {"by the learned potential": 24, "by DFT, until clearly higher": 4}, "in_PBE0-D3(BJ)": {"bonds_to_the_centre": [{"ligand": "Cl", "count": 3, "distances_Å": {"Sn–Cl": 2.303}, "bond_order": 0.83, "relaxed_force_constant_N_per_m": 237, "ligand's_intrinsic_charge_e": -0.35}, {"ligand": "SH", "count": 1, "distances_Å": {"Sn–S": 2.366}, "bond_order": 0.94, "relaxed_force_constant_N_per_m": 213, "ligand's_intrinsic_charge_e": -0.18}], "angles_degrees": {"Cl–Sn–Cl": [106, 109], "Cl–Sn–S": [108, 112, 113]}, "centre's_charge_e": {"intrinsic": 1.21, "Bader": 1.95}, "dipole_moment_D": 1.68, "highest_filled_level_eV": -8.49, "orbital_gap_eV": 5.61, "zero_point_energy_kJ_per_mol": 33.4, "entropy_at_298_K_J_per_mol_K": 400, "strongest_harmonic_infrared_bands_[cm⁻¹,km/mol]": [[116, 11], [125, 25], [392, 178], [735, 3], [2695, 8]], "atoms_Å": "Sn 0.000 0.000 0.000; Cl 1.968 0.535 1.070; Cl -1.177 1.935 -0.391; Cl -1.193 -1.311 1.471; S 0.359 -1.074 -2.078; H 1.003 -2.094 -1.482"}}, {"species": "HCl", "name": "hydrogen chloride", "formula": "HCl", "smiles": "Cl", "spin": "singlet"}], "run_times": ["search over shapes, conformers and spins, with the learned potential OrbMol-v2, 4 runs (2 to 6 atoms): 9 to 27 s each on 4 vCPUs (AMD EPYC).", "PBE0-D3(BJ) relaxations and vibrations, in the DFT code, 4 runs (2 to 6 atoms): 4 to 397 s each on 4 vCPUs (AMD EPYC).", "single points in four functionals, with PBE0's charges and bond orders, in the DFT code, 5 runs (2 to 8 atoms): 8 to 128 s each on 4 vCPUs (AMD EPYC).", "PBE0 single points without and with spin–orbit coupling, in the DFT code, 5 runs (2 to 8 atoms): 3 to 20 s each on 4 vCPUs (AMD EPYC).", "CCSD(T) in a triple-zeta basis, and MP2 in a quadruple-zeta one, in the DFT code (5 atoms): 21 s on 8 vCPUs (AMD EPYC).", "CCSD(T) in a triple-zeta basis, and MP2 in a quadruple-zeta one, in the DFT code, 2 runs (2 to 3 atoms): 3 to 7 s each on 4 vCPUs (AMD EPYC).", "CCSD(T) in a triple-zeta basis, and MP2 in a quadruple-zeta one, in the DFT code, 2 runs (6 to 8 atoms): 34 to 68 s each on 16 vCPUs (AMD EPYC).", "search for the saddle point, with the learned potential OrbMol-v2 (8 atoms): 107 s on 4 vCPUs (AMD EPYC).", "PBE0-D3(BJ) saddle search and vibrations, in the DFT code (8 atoms): 765 s on 4 vCPUs (AMD EPYC)."]}